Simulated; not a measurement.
{"material": "amorphous Hf₃₆Sc₂₆Zr₂₃Al₁₅ oxide", "nominal_atomic_percent": {"Al": 5.37, "Hf": 12.88, "O": 64.22, "Sc": 9.3, "Zr": 8.23}, "how_its_cells_were_made": "The learned potential PET-MAD-S 1.6 cooled 6 melts of about 101 atoms (starting temperature 4100 to 4500 K) at 90 to 290 K/ps, with its pressure corrected to DFT's, to 45% of their starting temperature, and then to 300 K in a few ps. VASP, in r²SCAN+rVV10 without spin, then relaxed each glass's atoms and volume at 0 K. Springs kept the hot anions from pairing. So fast a quench leaves more disorder than a real glass has, and the composition may really crystallise or unmix.", "cells": 6, "density": {"method": "The volume that VASP's r²SCAN+rVV10 gave after the learned potential's quench.", "known_error": "It was 4% from the measured density (root mean square) in 45 oxide glasses and dense films.", "g_per_cm3": 6.43}, "thermal_conductivity": {"method": "Calculated by the harmonic theory of Allen and Feldman, in r²SCAN+rVV10 without spin, by our plane-wave PAW DFT code. That relaxed each cell's atoms again at its volume, to 0.003 eV/Å, and found its force constants by perturbation theory, at 500 eV and Γ. They were interpolated to 4×4×4 wavevectors, with the long-ranged forces of the Born charges. A mode's diffusivity sums its couplings to the others by the heat flux, and we gave that sum's delta function a Gaussian's standard deviation of 1.2 meV, which is four spacings of the lower half of the modes. The modes have Bose–Einstein statistics, and the structure is frozen at every temperature. Anharmonicity, the long free paths of sound waves, any electrons' heat and a film's interfaces are left out.", "known_error": "It usually reads low, and it failed its check on films. For about 55 bulk oxide glasses at room temperature, it gave a median 0.8 of the measured value, and 0.65 to 1.1 for eight in ten. About a quarter of those were measured as diffusivities, which we multiplied by our own heat capacities. For 19 oxide and nitride films the median was 0.8 too, but that range was 0.5 to 1.6, and it predicted the changes between one laboratory's films no better than assuming none. In–Zn and In–Ga–Zn oxides read 0.45 to 0.75, and no oxide of Hf or Zr could be checked. Other temperatures are nearly unchecked, and the cold values can be much lower still, as Si₃N₄'s was at 100 K.", "numerical_tests": "In tests on three to fourteen oxide cells each, other k-points, a higher cutoff or HSE06 moved the value at 300 K by under 2%. Twice the atoms moved Al₂O₃'s by 2%, and SiO₂'s by −1 ± 8%. VASP's force constants, with our own sum, agreed within 3% in two cells.", "cautions": ["Some of these results are doubtful; see the notes after them."], "at_300_k_w_per_m_k": 0.966, "its_standard_error_over_the_cells": 0.02, "by_cell_at_300_k_w_per_m_k": {"1": 0.993, "2": 0.961, "3": 0.971, "4": 0.874, "5": 1.02, "6": 0.977}, "thermal_diffusivity_at_300_k_mm2_per_s": 0.377, "by_temperature_w_per_m_k": {"100 K": 0.436, "150 K": 0.635, "200 K": 0.784, "250 K": 0.891, "300 K": 0.966, "400 K": 1.06, "500 K": 1.11, "600 K": 1.14}, "notes_on_the_results": {"cautions": ["In cell 4, some interpolated modes away from Γ are imaginary, and are left out."]}}, "minimum_thermal_conductivity": {"method": "Cahill and Pohl's formula, for comparison, with the speeds of sound from Voigt's averages of VASP's r²SCAN+rVV10 elastic constants. For those a learned potential proposed how the ions follow a strain.", "known_error": "For about 75 oxides and nitrides, the value at 300 K was a median 1.0 times the measured one, and 0.7 to 1.6 for eight in ten. Such cells' Young's moduli average about a fifth under the measured ones, so the speeds are probably a tenth low.", "longitudinal_and_transverse_speeds_km_per_s": [5.61, 2.94], "at_300_k_w_per_m_k": 1.1, "at_high_temperature_w_per_m_k": 1.2}, "thermodynamics": {"method": "Our harmonic sums over the same r²SCAN+rVV10 modes of our DFT code, at constant volume.", "known_error": "They weren't checked against measurements. They leave out anharmonicity, expansion, the glass transition and the configurational entropy.", "heat_capacity_j_per_g_k": {"100 K": 0.15, "150 K": 0.238, "200 K": 0.308, "250 K": 0.36, "300 K": 0.398, "400 K": 0.448, "500 K": 0.476, "600 K": 0.492}, "vibrational_entropy_at_300_k_j_per_k_and_mole_of_atoms": 18.3, "zero_point_energy_mev_per_atom": 71.1}, "vibrations": {"method": "Our sums over the same harmonic r²SCAN+rVV10 modes and Allen–Feldman diffusivities of our DFT code, with the cells pooled. A participation ratio is 1 where all atoms share a mode's energy equally.", "known_error": "They weren't checked against measurements. In four cells of various glasses, VASP's wavenumbers agreed within about 5 cm⁻¹ (root mean square). So small a cell describes the lowest band poorly, and overstates a localised mode's participation ratio.", "columns": ["per cent of the modes", "their mean diffusivity in mm²/s", "per cent of the conductivity at 300 K", "their mean participation ratio at Γ", "per cent of the infrared intensity at Γ, by the Born charges of every cell"], "by_wavenumber_per_cm": {"0 to 50": [1.1, 1.133, 4.6, 0.16, 0.1], "50 to 100": [5.8, 0.548, 11.1, 0.21, 0.8], "100 to 150": [8.2, 0.425, 12.1, 0.25, 1.6], "150 to 200": [8.3, 0.408, 11.4, 0.35, 3.2], "200 to 250": [8.2, 0.392, 10.4, 0.4, 7.2], "250 to 300": [8.3, 0.369, 9.5, 0.42, 9.7], "300 to 350": [7.9, 0.351, 8.1, 0.42, 12.2], "350 to 400": [7.8, 0.342, 7.4, 0.42, 12.9], "400 to 450": [7.6, 0.335, 6.5, 0.39, 12.1], "450 to 500": [7.5, 0.319, 5.7, 0.38, 11.9], "500 to 550": [6.8, 0.292, 4.3, 0.34, 8.7], "550 to 600": [5.3, 0.261, 2.7, 0.3, 5.5], "600 to 650": [4.3, 0.271, 2.1, 0.31, 4.8], "650 to 700": [3.8, 0.275, 1.7, 0.27, 2.5], "700 to 750": [3.5, 0.249, 1.2, 0.24, 2.1], "750 to 800": [2.9, 0.236, 0.9, 0.16, 2.3], "800 to 850": [1.7, 0.155, 0.3, 0.1, 1.2], "850 to 900": [0.6, 0.059, 0.0, 0.05, 0.6], "900 to 950": [0.3, 0.07, 0.0, 0.03, 0.4]}}, "dielectric_response": {"method": "Perturbation theory in r²SCAN+rVV10 by our DFT code, on a shifted 2×2×2 mesh, with the ions' part from the harmonic modes at Γ. One soft mode can dominate that part in a cell, so these are medians over every cell.", "known_error": "These weren't themselves checked against measurements. In 356 oxide cells both constants were a median 2% above those of a method in VASP, whose static constant erred by about 25% against measured oxides. That one was 1.6 to 1.8 times too high for five of nine films with much La or Zr, and only 0.4 to 0.6 of the four highest measured constants, those of Nb₂O₅, SrTa₂O₆, LaLuO₃ and a bismuth borate.", "electronic_dielectric_constant": 4.32, "static_dielectric_constant": 20.2, "mean_born_charges_e": {"Al": 3.0, "Hf": 4.94, "O": -2.45, "Sc": 3.81, "Zr": 5.04}}, "notes_on_the_results": {"remarks": ["1 of the 6 melts showed Bragg peaks at first, and ended amorphous only when cooled again, faster."]}, "run_times": ["r²SCAN+rVV10 relaxation, perturbation theory with a field and Allen–Feldman sums in our DFT code, 6 runs (98 to 103 atoms): 596 to 782 s each on 16 vCPUs (AMD EPYC)."]}